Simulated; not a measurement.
{"material": "amorphous SiO₂/largely crystalline HfO₂ with an oxide layer of 75% Sr and 25% Mo", "family": "dipole layers between amorphous silica and largely crystalline hafnia", "design": {"dopant": "Sr", "codopant": "Mo", "share": 25}, "added_cations_1e14_per_cm2": {"Mo": 1.81, "Sr": 5.44}, "method": "Learned potentials made this structure. NEP89 quenched the two films, and PET-MAD relaxed them, and then, with every mass set to 25 u, melted the middle of the stack at 5000 K, held it at 3200 K for 4.5 ps, cooled it to 1400 K in 9 ps and then to 100 K, and relaxed it. r²SCAN at 500 eV (PAW, Γ point, dipole correction) then relaxed it for up to 12 steps, towards 0.12 eV/Å. Atoms tagged 0 stayed where the potentials put them, and those tagged 2 moved as one body. The undoped stacks' and crystalline oxides' values were calculated beforehand in the DFT code, with the same PAW files. A threshold shift is the vacuum step of a blank, which is the same stack with a layer of HfO₂, less this stack's.", "check_against_measurements": "This method missed its check: for six elements, differences between mean shifts were 0.32 V off, where 0.25 was allowed and predicting no change gives 0.44. That supports a large change's direction, and not its size. The other quantities are unchecked. No measured shift was compared for Mo. Measured with Sr alone, in other stacks: the most negative of five caps of unknown dose (Kirsch et al., Applied Physics Letters, 2008), whose shifts were 0.25 to 0.6 V in size (Sivasubramani et al., VLSI Symposium 2007).", "limits": "There is no silicon channel, gate metal or fixed charge, and the layer was put at the interface by hand. The potentials have no explicit long-range electrostatics. PET-MAD's energies favour large dipoles more than r²SCAN's do, so it probably exaggerates differences between layers. The slab's free faces can set its gap. The melt's height is fixed by an assumed volume for each oxide, which the added thickness mostly repeats.", "note": "This is one small glass. Its step scatters from glass to glass by 0.6 to 1.2 V, depending on the layer, so only the mean of many is a prediction. A state's shares are as the DFT code divides it among the atoms, and another division would give other shares.", "zero_of_the_shifts": "The blank only adds HfO₂ to HfO₂, which should shift nothing, yet its vacuum step lies 0.26 ± 0.05 V from that of the stack with no layer, for an unknown cause. So the zero of these shifts is unsure by about that much, and those from the blank were mostly more negative than the measured ones.", "threshold_shift_of_all_cells_V": {"mean": -0.851, "standard_error": 0.081, "cells": 127, "mean_from_the_stack_with_no_layer": -0.588}, "r2SCAN": {"vacuum_step_hafnia_less_silica_eV": -1.169, "slab_gap_eV": 2.816, "highest_filled_state_shares": {"Si": 0.05, "O": 0.94, "Hf": 0.0, "Sr": 0.01, "Mo": 0.0}, "lowest_empty_state_shares": {"Si": 0.0, "O": 0.4, "Hf": 0.02, "Sr": 0.02, "Mo": 0.55}, "threshold_shift_V": 0.208, "largest_force_left_eV_per_angstrom": 0.609, "dopants": {"Mo": {"effective_coordination_number": 3.91, "oxygen_bond_angstrom": 1.77, "share_of_its_oxygens_on_Si": 0.0, "share_of_its_oxygens_on_Hf": 0.38}, "Sr": {"effective_coordination_number": 4.88, "oxygen_bond_angstrom": 2.498, "share_of_its_oxygens_on_Si": 0.44, "share_of_its_oxygens_on_Hf": 0.44}}, "Si_O_Si_bridges": 44, "oxygens_on_one_Si": 8, "O_O_bonds": 0}, "structure_from_the_learned_potentials": {"cell_angstrom": [10.5, 10.5, 29.0], "elements": "Si O Si O O Si Si O Si O O O O Si O Si O O O O Si O Si O O Si Si Si O O O O Si O O Si O O O Si O O O Si O Si O O O O O O O Si Si O O O O O O O Si Si Si O Si O O Si O O Hf Hf Hf Hf Hf O O O Hf Hf O Hf Hf O O O O O O Hf O O O O O O Hf Hf O Hf O O O O O O Hf O O O Hf O Hf O Hf Hf O O O O O Hf O Hf O O O O O Hf Hf O Hf Hf O O O O O O O O O O O O O O Sr Sr Sr Mo O Sr O Mo O O O Sr O Sr", "tags": "11110010100100000000010111100001010100101010001010110011000111111111001122212222211122112112121211111212111212122212112122121212122112212111212211111111111111111111", "positions_angstrom": [[7.224, 4.793, 8.851], [4.198, 3.393, 11.512], [0.667, 1.867, 10.788], [1.753, 9.552, 12.957], [0.617, 8.298, 5.502], [5.634, 7.336, 8.183], [5.474, 4.402, 11.37], [6.863, 6.361, 8.632], [1.757, 8.604, 11.703], [8.092, 10.269, 7.578], [0.619, 5.64, 5.638], [4.832, 7.85, 9.516], [3.835, 1.949, 5.012], [0.667, 4.243, 6.468], [4.625, 6.351, 7.357], [8.202, 0.136, 5.984], [4.425, 3.103, 7.253], [7.179, 9.641, 5.172], [0.771, 4.534, 8.066], [8.822, 2.155, 8.213], [4.677, 1.736, 8.092], [6.149, 4.124, 9.886], [8.435, 2.931, 6.846], [1.714, 9.216, 10.167], [4.861, 5.915, 11.221], [0.804, 4.945, 14.461], [3.728, 1.896, 11.086], [1.352, 7.004, 6.098], [7.817, 1.752, 5.861], [5.42, 7.312, 5.01], [9.778, 3.491, 6.146], [9.754, 9.549, 9.85], [3.579, 0.453, 5.655], [10.162, 0.905, 11.654], [2.006, 3.444, 6.035], [3.857, 6.809, 10.368], [9.753, 10.49, 5.504], [1.272, 7.04, 7.732], [3.106, 7.67, 11.526], [5.799, 8.831, 5.577], [4.349, 0.732, 11.958], [2.869, 7.014, 5.55], [2.112, 1.956, 11.522], [7.788, 0.97, 8.627], [6.238, 1.427, 8.416], [0.658, 9.84, 6.0], [8.648, 4.682, 9.573], [2.009, 0.063, 5.445], [0.636, 6.0, 10.208], [0.725, 9.852, 7.609], [7.816, 0.583, 10.195], [8.345, 9.52, 12.22], [3.978, 0.544, 7.233], [3.627, 3.347, 5.858], [0.405, 5.974, 11.8], [0.886, 1.118, 9.376], [5.976, 8.555, 7.17], [4.214, 4.76, 5.259], [7.401, 4.099, 7.369], [1.362, 5.162, 12.849], [0.482, 7.581, 12.1], [3.874, 1.772, 9.486], [9.118, 3.992, 10.964], [1.413, 5.837, 8.83], [9.016, 10.372, 11.067], [0.096, 3.405, 14.62], [0.67, 10.013, 9.202], [9.417, 5.339, 11.95], [4.566, 9.791, 5.094], [4.319, 6.324, 5.754], [0.094, 3.347, 10.64], [2.956, 5.899, 9.379], [6.947, 4.468, 22.458], [9.534, 2.715, 23.556], [4.284, 9.717, 23.549], [2.856, 4.449, 18.663], [9.537, 9.714, 23.554], [8.388, 0.968, 23.982], [5.538, 6.216, 21.973], [2.816, 6.217, 22.169], [1.7, 4.468, 22.46], [5.277, 6.185, 19.741], [1.324, 2.828, 18.253], [0.155, 2.764, 19.947], [9.534, 6.214, 23.556], [5.578, 4.471, 23.933], [9.196, 9.391, 18.755], [4.198, 4.4, 20.175], [0.328, 7.97, 23.922], [4.331, 8.056, 19.557], [9.463, 4.387, 20.095], [1.701, 7.968, 22.452], [4.203, 0.802, 19.583], [8.386, 4.468, 23.984], [4.085, 0.04, 16.859], [0.327, 4.463, 23.93], [4.749, 7.456, 15.671], [1.532, 4.429, 20.354], [2.68, 1.13, 18.068], [0.119, 2.548, 16.48], [9.464, 1.234, 19.61], [6.95, 7.963, 22.454], [6.713, 6.179, 18.262], [2.814, 2.72, 22.172], [1.483, 1.081, 20.298], [6.691, 0.956, 20.32], [1.806, 1.416, 16.224], [0.289, 2.71, 21.974], [5.411, 2.662, 19.774], [8.068, 6.214, 22.162], [6.823, 7.953, 20.294], [5.535, 2.726, 21.973], [6.951, 0.968, 22.454], [2.813, 9.718, 22.161], [0.36, 9.866, 19.769], [5.577, 0.969, 23.921], [7.98, 0.872, 18.252], [5.384, 9.729, 19.887], [8.388, 7.961, 23.982], [9.361, 1.098, 16.796], [8.063, 2.719, 22.168], [3.137, 7.971, 23.979], [9.369, 3.83, 17.409], [4.284, 2.719, 23.559], [1.051, 7.99, 20.284], [1.698, 0.967, 22.455], [7.718, 7.962, 16.361], [3.137, 0.966, 23.98], [1.484, 5.953, 18.288], [0.286, 9.719, 21.969], [5.578, 7.968, 23.925], [7.794, 7.986, 18.483], [8.046, 4.617, 18.676], [3.137, 4.471, 23.99], [4.286, 6.218, 23.558], [0.302, 6.127, 19.825], [5.536, 9.713, 21.966], [6.632, 9.754, 18.268], [6.881, 7.507, 13.749], [6.693, 4.504, 20.304], [0.293, 6.213, 21.975], [4.494, 2.126, 14.875], [0.328, 0.963, 23.928], [8.06, 9.715, 22.172], [4.007, 2.812, 18.13], [10.118, 6.024, 14.625], [5.556, 10.039, 14.456], [6.547, 5.329, 15.481], [6.111, 4.449, 12.817], [1.679, 9.88, 18.298], [5.864, 9.395, 12.07], [2.353, 1.075, 13.847], [4.266, 4.589, 14.447], [5.262, 0.743, 15.678], [9.171, 6.542, 18.773], [9.469, 8.255, 14.003], [6.786, 1.214, 16.378], [6.433, 7.087, 15.396], [7.032, 2.746, 18.486], [8.221, 3.045, 11.807], [2.099, 4.91, 15.395], [8.207, 4.185, 13.91], [4.129, 5.828, 18.092], [2.891, 7.804, 17.523]]}, "structure_after_r2SCAN": {"cell_angstrom": [10.5, 10.5, 29.0], "elements": "Si O Si O O Si Si O Si O O O O Si O Si O O O O Si O Si O O Si Si Si O O O O Si O O Si O O O Si O O O Si O Si O O O O O O O Si Si O O O O O O O Si Si Si O Si O O Si O O Hf Hf Hf Hf Hf O O O Hf Hf O Hf Hf O O O O O O Hf O O O O O O Hf Hf O Hf O O O O O O Hf O O O Hf O Hf O Hf Hf O O O O O Hf O Hf O O O O O Hf Hf O Hf Hf O O O O O O O O O O O O O O Sr Sr Sr Mo O Sr O Mo O O O Sr O Sr", "tags": "11110010100100000000010111100001010100101010001010110011000111111111001122212222211122112112121211111212111212122212112122121212122112212111212211111111111111111111", "positions_angstrom": [[7.25, 4.801, 8.865], [4.315, 3.342, 11.524], [0.755, 1.98, 10.758], [1.812, 9.604, 12.966], [0.617, 8.298, 5.502], [5.634, 7.336, 8.183], [5.512, 4.435, 11.438], [6.863, 6.361, 8.632], [1.801, 8.725, 11.644], [8.092, 10.269, 7.578], [0.619, 5.64, 5.638], [4.828, 7.827, 9.514], [3.835, 1.949, 5.012], [0.667, 4.243, 6.468], [4.625, 6.351, 7.357], [8.202, 0.136, 5.984], [4.425, 3.103, 7.253], [7.179, 9.641, 5.172], [0.771, 4.534, 8.066], [8.822, 2.155, 8.213], [4.677, 1.736, 8.092], [6.206, 4.171, 9.948], [8.435, 2.931, 6.846], [1.803, 9.421, 10.155], [4.833, 5.915, 11.262], [1.033, 5.363, 14.236], [3.811, 1.892, 11.055], [1.352, 7.004, 6.098], [7.817, 1.752, 5.861], [5.42, 7.312, 5.01], [9.778, 3.491, 6.146], [9.813, 9.681, 9.838], [3.579, 0.453, 5.655], [10.232, 1.034, 11.612], [2.006, 3.444, 6.035], [3.848, 6.803, 10.385], [9.753, 10.49, 5.504], [1.272, 7.04, 7.732], [3.093, 7.739, 11.476], [5.799, 8.831, 5.577], [4.432, 0.691, 11.892], [2.869, 7.014, 5.55], [2.199, 1.97, 11.505], [7.788, 0.97, 8.627], [6.238, 1.427, 8.416], [0.658, 9.84, 6.0], [8.698, 4.725, 9.545], [2.009, 0.063, 5.445], [0.534, 6.13, 10.117], [0.725, 9.852, 7.609], [7.81, 0.603, 10.196], [8.465, 9.696, 12.252], [3.978, 0.544, 7.233], [3.627, 3.347, 5.858], [0.363, 6.2, 11.707], [0.919, 1.255, 9.318], [5.976, 8.555, 7.17], [4.214, 4.76, 5.259], [7.401, 4.099, 7.369], [1.505, 5.512, 12.641], [0.43, 7.82, 11.911], [3.869, 1.781, 9.466], [9.208, 4.091, 10.951], [1.392, 5.849, 8.824], [9.082, 10.503, 11.052], [0.157, 3.926, 14.324], [0.719, 10.143, 9.179], [9.458, 5.424, 11.958], [4.566, 9.791, 5.094], [4.319, 6.324, 5.754], [0.21, 3.475, 10.656], [2.917, 5.88, 9.424], [7.413, 5.259, 21.932], [10.0, 3.506, 23.031], [4.75, 10.508, 23.024], [3.288, 5.18, 18.212], [10.002, 10.505, 23.028], [8.853, 1.759, 23.456], [6.004, 7.006, 21.448], [3.282, 7.008, 21.644], [2.166, 5.259, 21.935], [5.715, 6.948, 19.247], [1.951, 3.525, 17.865], [0.512, 3.611, 19.366], [9.999, 7.004, 23.03], [6.044, 5.261, 23.407], [9.646, 10.146, 18.218], [4.65, 5.146, 19.697], [0.794, 8.761, 23.397], [4.799, 8.819, 19.089], [9.85, 5.253, 19.778], [2.166, 8.759, 21.927], [4.695, 1.632, 19.231], [8.852, 5.259, 23.459], [4.584, 0.507, 16.74], [0.793, 5.254, 23.405], [5.202, 7.609, 15.261], [1.948, 5.217, 19.838], [3.159, 1.803, 17.811], [0.764, 3.226, 16.107], [9.94, 1.939, 19.203], [7.415, 8.754, 21.929], [7.139, 6.953, 17.775], [3.279, 3.511, 21.647], [1.956, 1.846, 19.758], [7.186, 1.702, 19.776], [2.343, 2.013, 15.892], [0.755, 3.501, 21.449], [5.9, 3.437, 19.258], [8.534, 7.004, 21.637], [7.297, 8.779, 19.758], [6.0, 3.517, 21.448], [7.416, 1.758, 21.929], [3.279, 10.509, 21.636], [0.777, 10.651, 19.29], [6.042, 1.76, 23.396], [8.509, 1.635, 17.769], [5.876, 10.496, 19.356], [8.853, 8.751, 23.456], [9.914, 1.796, 16.338], [8.529, 3.51, 21.642], [3.603, 8.762, 23.454], [10.084, 4.242, 17.5], [4.75, 3.51, 23.034], [1.488, 8.76, 19.78], [2.164, 1.758, 21.93], [8.143, 8.518, 15.882], [3.603, 1.757, 23.455], [1.956, 6.712, 17.797], [0.752, 10.51, 21.443], [6.044, 8.759, 23.4], [8.267, 8.742, 17.939], [8.523, 5.373, 18.256], [3.602, 5.262, 23.464], [4.751, 7.009, 23.033], [0.746, 6.922, 19.317], [6.002, 10.504, 21.441], [7.096, 10.53, 17.667], [7.308, 7.515, 13.485], [7.15, 5.29, 19.776], [0.759, 7.004, 21.45], [4.936, 2.209, 14.6], [0.793, 1.754, 23.403], [8.526, 10.506, 21.647], [4.539, 3.577, 17.573], [10.598, 6.609, 14.584], [6.074, 10.2, 14.397], [7.167, 5.56, 15.478], [6.153, 4.508, 12.89], [2.109, 10.588, 17.843], [6.083, 9.42, 12.014], [2.778, 1.074, 13.748], [4.695, 4.7, 14.913], [5.834, 1.026, 15.498], [9.632, 7.267, 18.194], [9.866, 8.752, 13.984], [7.334, 1.891, 15.833], [6.922, 7.3, 15.162], [7.507, 3.516, 17.977], [8.311, 3.073, 11.716], [2.26, 4.955, 15.248], [8.23, 3.857, 13.905], [4.579, 6.543, 17.607], [3.388, 8.568, 17.089]]}, "run_times": ["melt and quench of 2 cells with the learned potential PET-MAD, 64 runs (164 atoms): 2,013 to 4,847 s each on 4 vCPUs (AMD EPYC, Intel Xeon).", "r²SCAN relaxation, 128 runs (164 atoms): 104 to 1,006 s each on 16 vCPUs (AMD EPYC, Intel Xeon).", "HSE06 single point, 4 runs (164 atoms): 482 to 941 s each on 16 vCPUs (AMD EPYC, Intel Xeon)."]}